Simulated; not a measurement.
{"formula": "Y3Ni2Ga2", "space_group": "Pbcm", "property": "plasma frequency and Fermi velocity", "method": {"name": "r²SCAN", "program": "The DFT code and BoltzTraP2 26.3.1", "known_error": "In our tests on 28 metals, its plasma frequencies missed the measured ones by 13% in the median and were mostly too high, most of all in the magnets Fe and FeSn, at 1.7 and 2.6 times the measured."}, "notes": ["BoltzTraP2 interpolated the bands from 8568 irreducible k-points. The sums over the Fermi surface are at 300 K, without spin–orbit coupling. The plasma frequency is Drude's, unscreened. All electrons are taken to have one mean free path λ, which isn't calculated. Correlations that make electrons heavier are left out."], "values": {"plasma_frequency_eV": 1.99, "rms_fermi_velocity_1e5_m_per_s": 1.98, "resistivity_times_mean_free_path_1e-16_ohm_m2": 26.5, "lowest_plasma_frequency_eV": 1.93, "highest_plasma_frequency_eV": 2.07, "resistivity_times_mean_free_path_along_best_axis_1e-16_ohm_m2": 25.2, "resistivity_times_mean_free_path_along_worst_axis_1e-16_ohm_m2": 27.8}, "structure": {"cell": {"a": 5.48, "b": 7.886, "c": 12.872}, "sites": [["Y", "4d", 0.1422, 0.2465, 0.25], ["Y", "8e", 0.3493, 0.6028, 0.0994], ["Ni", "8e", 0.1242, 0.534, 0.5898], ["Ga", "4c", 0.1438, 0.25, 0], ["Ga", "4d", 0.3483, 0.8963, 0.25]], "relaxed_in": "r²SCAN", "starting_structure": "a calculated one from the Alexandria database"}, "ground_state": {"method": "r²SCAN", "program": "dft", "energy_above_hull_meV_per_atom": 20, "magnetic_order": "none"}, "notes_on_the_results": {"notes": ["The plasma frequency is 2.07 eV along b, 1.97 along c and 1.93 along a, with a root mean square of 1.99. On their own k-mesh, these sums have 0.77 states per eV and atom at the Fermi level.", "The resistivity times λ is 25.2 × 10⁻¹⁶ Ω m² along c, 26.6 along b and 27.8 along a, with a harmonic mean of 26.5."]}, "run_times": {"this_property": ["r²SCAN single point with band energies, 33 runs (28 atoms, 105 k-points): from 28 s (bands at 32 k-points) to 7.9 min (bands at 572 k-points) on 16 vCPUs (Intel Xeon), summing to 1.7 h.", "BoltzTraP2, band interpolation and Boltzmann transport, 6 runs (28 atoms, 14 bands): from 2 s (32 irreducible k-points) to 62 s (3,060 irreducible k-points) on 4 vCPUs (AMD EPYC), summing to 85 s.", "BoltzTraP2, band interpolation and Boltzmann transport (28 atoms, 14 bands, 8,568 irreducible k-points): 4.2 min on 32 vCPUs (AMD EPYC).", "Together these used 29 vCPU-hours."]}}